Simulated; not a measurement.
{"formula": "Ag2GaBO4", "space_group": "I-4", "property": "piezoelectric response", "method": {"name": "r²SCAN, from the Berry phases and stresses of strained cells, the Born charges and the vibrations at Γ, at 0 K", "program": "dft", "known_error": "In our tests of r²SCAN on three crystals like wurtzite, d₃₃ was 2 to 20% from the measured one, and a soft crystal's coefficients, or those whose electrons' and atoms' parts largely cancel, can be much further off."}, "notes": ["The coefficients are the independent ones of one domain, in Voigt's notation, with x along a and y in the plane of a and b. e is for a held strain, and d for a free crystal. Both change sign in the inverted crystal.", "The remaining notes are on the crystal's structure and ground state.", "r²SCAN puts Cu's and Ag's filled d levels too high, so such a compound's gap is typically 0.8 to 1.5 eV too narrow, and can close."], "structure": {"cell": {"a": 4.894, "c": 7.507}, "sites": [["Ag", "2a", 0, 0, 0], ["Ag", "2c", 0, 0.5, 0.25], ["Ga", "2b", 0, 0, 0.5], ["B", "2d", 0, 0.5, 0.75], ["O", "8g", 0.1277, 0.2842, 0.6385]], "relaxed_in": "r²SCAN", "starting_structure": "a calculated one from the Alexandria database"}, "values": {"largest_longitudinal_e_C_per_m2": 0.38, "largest_longitudinal_d_pC_per_N": 4.9, "largest_shear_d_pC_per_N": 12.7, "size_of_hydrostatic_d_pC_per_N": 0.0, "largest_longitudinal_g_mV_m_per_N": 48.0, "largest_thickness_coupling_k2_percent": 0.7, "largest_shear_thickness_coupling_k2_percent": 3.8, "largest_clamped_film_e31f_C_per_m2": 0.61, "largest_harvesting_figure_GPa": 3.7, "e_C_per_m2": {"e14": 0.21, "e15": -0.12, "e31": -0.57, "e36": 0.14}, "d_pC_per_N": {"d14": 6.4, "d15": -3.7, "d31": -6.2, "d36": 3.0}, "elastic_constants_GPa": {"C11": 218, "C12": 126, "C13": 136, "C33": 165, "C44": 33.5, "C66": 36.0, "C16": -2.2}}, "ground_state": {"method": "r²SCAN", "program": "dft", "energy_above_hull_meV_per_atom": 77, "magnetic_order": "none"}, "notes_on_the_results": {"notes": ["The longitudinal e is largest in size along (x, y, z) = (0.24, 0.78, 0.58), at +0.38 C/m². Of that, −0.29 comes from the electrons with the atoms held, and +0.67 from the atoms' shifts, to which the vibration at 384 cm⁻¹ (64% O and 29% Ga, by kinetic energy) gives +0.53.", "A plate's most nearly longitudinal thickness vibration has a coupling k² of up to 0.7%, with the plate's normal along (x, y, z) = (0.24, 0.76, 0.60). Along it, the static permittivity with the cell held is 11.1, and the stiffness against stretching is 203 GPa. A shear thickness vibration's k² is up to 3.8%, with the normal along (x, y, z) = (0.61, 0.34, 0.72). Its motion is along (x, y, z) = (−0.53, 0.85, 0.07), with an e of 0.39 C/m² in size and a stiffness at zero field of 39.1 GPa. The static permittivity along that normal is 11.3.", "In a film that its substrate holds in the plane, the transverse coefficient e₃₁,f, which is the charge on its faces for a stretch in the plane, is up to 0.61 C/m² in size, with the film's normal along (x, y, z) = (0.21, 0.75, 0.63). With that normal, e₃₁,f is −0.61 C/m² for a stretch along (x, y, z) = (0.95, 0.00, −0.31), against −0.24 for one across that. Of the −0.61, +0.41 comes from the electrons with the atoms held, and −1.02 from the atoms' shifts, to which the vibration at 384 cm⁻¹ (64% O and 29% Ga, by kinetic energy) gives −0.57. The harvesting figure e₃₁,f²/ε is up to 3.7 GPa, with the normal along (x, y, z) = (0.21, 0.76, 0.61), where the film's relative permittivity is 11.2.", "In size, the largest longitudinal d is 4.9 pC/N, along (x, y, z) = (0.27, 0.77, 0.58). The largest voltage coefficient g of a plate with electrodes on its faces, which is d over the free crystal's permittivity, both along its normal, is 48.0 mV m/N, along (x, y, z) = (0.27, 0.78, 0.56). The largest shear coefficient of any cut is 12.7 pC/N in size, with the field along c, and the shear in the plane normal to the field. The crystal isn't polar, so an equal pressure on all sides gives no polarisation."]}, "run_times": {"this_property": ["r²SCAN DFPT Γ-point phonons, permittivity and Born charges with their ground state (8 atoms, 245 k-points, further k-points of its own for the field's response): 1.9 min on 4 vCPUs (Intel Xeon 6975P-C).", "r²SCAN single point with Berry-phase polarisation, 5 runs (8 atoms, 7×7×7 k-mesh): 10 to 23 s each on 4 vCPUs (AMD EPYC), summing to 87 s.", "Together these used 13 vCPU-minutes."]}}